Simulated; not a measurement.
{"formula": "Cs8In2O7", "space_group": "P2_1/c", "property": "Bader charges", "method": {"name": "r²SCAN+rVV10, with Bader's analysis of the density", "program": "our DFT code", "known_error": "In our tests on over 100 crystals, our DFT code's and VASP's mean charges of an element differed by 0.01 e in the median, and by about 0.3 e at most, in perchlorates, where our DFT code's match a calculation with all the electrons."}, "notes": ["A Bader charge is not an oxidation state: in a salt it's usually smaller, and in an alloy it also counts how the atoms share the space.", "Our own script averages the atoms' charges, and gives any maximum of the density on a bond between two like atoms of a non-metal or metalloid to those atoms.", "The remaining notes are on the crystal's structure and ground state.", "The gap in r²SCAN+rVV10 is typically 20 to 30% too narrow, by our tests."], "values": {"mean_charges_e": {"Cs": 0.78, "In": 1.68, "O": -1.38}, "mean_basin_volumes_Å3": {"Cs": 34.9, "In": 15.2, "O": 18.3}}, "structure": {"cell": {"a": 7.427, "b": 18.673, "c": 7.204, "beta": 118.91}, "sites": [["Cs", "4e", 0.2201, 0.1932, 0.4563], ["Cs", "4e", 0.2334, 0.504, 0.9674], ["Cs", "4e", 0.2436, 0.7085, 0.9635], ["Cs", "4e", 0.36, 0.085, 0.0085], ["In", "4e", 0.1471, 0.5979, 0.5012], ["O", "2a", 0, 0, 0], ["O", "4e", 0.0406, 0.1781, 0.9856], ["O", "4e", 0.1579, 0.6077, 0.2211], ["O", "4e", 0.4325, 0.5986, 0.7678]], "relaxed_in": "r²SCAN+rVV10", "starting_structure": "a calculated one from the Materials Project"}, "ground_state": {"method": "r²SCAN+rVV10", "program": "our DFT code", "energy_above_hull_meV_per_atom": 0, "magnetic_order": "none"}, "run_times": {"this_property": ["Our DFT code, r²SCAN+rVV10 single point with Bader charges (34 atoms, 42 k-points): 44 s on 16 vCPUs (AMD EPYC)."]}}